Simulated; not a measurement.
{"formula": "Y3RhIr2Ga2Sn", "space_group": "Amm2", "property": "Bader charges", "method": {"name": "r²SCAN, with Bader's analysis of the density", "program": "our DFT code", "known_error": "In our tests on over 100 crystals, our DFT code's and VASP's mean charges of an element differed by 0.01 e in the median, and by about 0.3 e at most, in perchlorates, where our DFT code's match a calculation with all the electrons."}, "notes": ["A Bader charge is not an oxidation state: in a salt it's usually smaller, and in an alloy it also counts how the atoms share the space.", "Our own script averages the atoms' charges, and gives any maximum of the density on a bond between two like atoms of a non-metal or metalloid to those atoms.", "Electrons between the atoms, as in an electride, count as an atom's unless the density has a maximum there.", "The values leave out spin–orbit coupling."], "structure": {"cell": {"a": 3.887, "b": 12.524, "c": 7.273}, "sites": [["Y", "2a", 0, 0, 0], ["Y", "4d", 0, 0.2089, 0.3938], ["Rh", "2a", 0, 0, 0.6106], ["Ir", "4e", 0.5, 0.1678, 0.0974], ["Ga", "4e", 0.5, 0.127, 0.7251], ["Sn", "2b", 0.5, 0, 0.3526]], "relaxed_in": "r²SCAN", "starting_structure": "a calculated one from the Open Quantum Materials Database"}, "values": {"mean_charges_e": {"Y": 1.7, "Rh": -1.31, "Ir": -1.88, "Ga": -0.01, "Sn": 0.0}, "mean_basin_volumes_Å3": {"Y": 14.6, "Rh": 21.9, "Ir": 27.4, "Ga": 17.3, "Sn": 21.8}}, "ground_state": {"method": "r²SCAN", "program": "our DFT code", "energy_above_hull_meV_per_atom": 41, "magnetic_order": "none"}, "run_times": {"this_property": ["Our DFT code, r²SCAN single point with Bader charges (9 atoms, 528 k-points): 38 s on 4 vCPUs (AMD EPYC)."]}}